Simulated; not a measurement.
{"formula": "SbOCl", "space_group": "P2_1/c", "property": "surface energy and band edges", "of": {"face": "(0 1 0)", "termination": "Sb, with O at 0.45 Å beneath it as cut"}, "method": {"name": "r²SCAN on a slab, with HSE06 for the band edges that are marked so", "program": "dft", "known_error": "In our tests on ten faces, ionisation energies were on average 0.4 eV off in HSE06 and 0.8 in r²SCAN, and up to 1.1 and 1.7 too low (MgO), and seven faces' affinities 0.3 and 0.4 eV off on average, and up to 0.9 and 1.2; the surface energy is untested."}, "notes": ["The band edges are the crystal's own, and leave out the face's states in the gap.", "The cut breaks 2.7 Sb–Cl (3.24 Å) and 2.7 Sb–O (2.19 Å) bonds per nm², for the two new faces together.", "The slab is bare and stoichiometric. A learned potential (PET-OMat) chose its cut and starting positions, from which r²SCAN relaxed it, with its middle held. A reconstruction may have been missed.", "The remaining notes are on the crystal's structure and ground state.", "The gap in r²SCAN is typically 20 to 30% too narrow, by our tests.", "With spin–orbit coupling a gap in r²SCAN is usually too narrow, so it needn't be nearer the real one than the gap without."], "caution": "The crystal's structure or ground state is in some doubt; see the notes after the results.", "structure": {"cell": {"a": 8.012, "b": 11.021, "c": 9.644, "beta": 103.63}, "sites": [["Sb", "4e", 0.0287, 0.1677, 0.2344], ["Sb", "4e", 0.2169, 0.5259, 0.0765], ["Sb", "4e", 0.4085, 0.7427, 0.4081], ["O", "4e", 0.0301, 0.067, 0.4077], ["O", "4e", 0.2159, 0.6607, 0.9441], ["O", "4e", 0.2229, 0.6593, 0.2588], ["Cl", "4e", 0.097, 0.1465, 0.867], ["Cl", "4e", 0.3806, 0.598, 0.5883], ["Cl", "4e", 0.395, 0.1089, 0.3496]], "relaxed_in": "r²SCAN", "starting_structure": "a calculated one from the Materials Project", "slab": {"atoms": 72, "thickness_A": 22.0, "surface_cell": {"a": 8.01, "b": 9.64, "gamma": 103.6}}}, "values": {"surface_energy_J_per_m2": 0.17, "ionisation_energy_eV": 6.51, "electron_affinity_eV": 2.92, "ionisation_energy_hse06_eV": 6.9, "electron_affinity_hse06_eV": 2.68, "gap_at_face_eV": 3.33, "empty_surface_states_below_conduction_bottom_eV": 0.26, "tensile_surface_stress_averaged_over_directions_N_per_m": 0.2, "outer_atoms_move_out_from_slab_middle_A": {"Sb": -0.2}}, "ground_state": {"method": "r²SCAN", "program": "dft", "energy_above_hull_meV_per_atom": 0, "magnetic_order": "none"}, "notes_on_the_results": {"notes": ["The values leave out spin–orbit coupling, which takes the crystal's gap from 3.59 to 3.49 eV, and can move both band edges.", "The remaining notes are on the crystal's structure and ground state.", "The ground state's band edges weren't searched for again with spin–orbit coupling, so its gap with that may be too wide."]}, "run_times": {"this_property": ["The learned potential PET-OMat, first guess at the structure, which DFT may not use (36 atoms): 15 s on 4 vCPUs (AMD EPYC).", "The learned potential PET-OMat, screening and relaxations of candidate slabs, 4 runs: from 92 s (at most 128 atoms, 1 face) to 10 min (at most 128 atoms, 13 faces) on 16 vCPUs (Intel Xeon), summing to 19 min.", "r²SCAN relaxation in a fixed cell, 7 runs (4 k-points, cell with vacuum): from 27 s (36 atoms, 10 steps) to 2.4 min (108 atoms, 8 steps) on 16 vCPUs, summing to 8.0 min.", "r²SCAN single point, 13 runs: from 9 s (36 atoms, 4 k-points, cell with vacuum) to 2.1 min (108 atoms, 6 k-points, cell with vacuum) on 16 vCPUs, summing to 7.2 min.", "r²SCAN single point with band energies, 3 runs (cell with vacuum): from 40 s (72 atoms, 9 k-points, bands at 17 k-points) to 2.0 min (108 atoms, 6 k-points, bands at 14 k-points) on 16 vCPUs (AMD EPYC), summing to 4.6 min.", "r²SCAN single point with band energies, 2 runs (36 atoms, bands at 1 k-point): 39 s (8 k-points) and 41 s (12 k-points) on 4 vCPUs (Intel Xeon).", "HSE06 single point with band energies (36 atoms, 8 k-points, bands at 3 k-points): 39 s on 32 vCPUs (AMD EPYC).", "HSE06 single point, 3 runs (4 k-points, cell with vacuum): from 61 s (36 atoms) to 2.9 min (72 atoms) on 16 vCPUs (AMD EPYC), summing to 6.1 min.", "Together these used 12 vCPU-hours.", "These runs were for 4 cuts of its faces together."]}}